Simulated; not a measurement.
{"guest": "Zr", "face": "Mo₃Si(110)", "about": "Zr in place of Si, from the face inwards. That bears on whether it gathers at the face of a growing film of Mo3Si, or is buried in it. The face was cut from the crystal with a = 4.89 Å, with Si outermost.", "method": "Plane-wave PAW DFT in VASP 6.6.1, with its usual datasets at 450 eV. rev-vdW-DF2 made the structures, from the proposals of the learned potential PET-MAD. RPBE, BEEF-vdW and r²SCAN+rVV10 are single points on those, with all lengths scaled to each one's own lattice. The face is an ideal one, in a small cell with no other defect, and energies are electronic unless they say otherwise. The slab is Mo36Si16, 10.1 Å thick with its lowest 16 atoms held, in a cell of 0.68 nm² by 23.9 Å. Its k-mesh is 3×3 for structures and 4×4 shifted for energies, which are extrapolated from a Gaussian smearing of 0.2 eV, and have a dipole correction. The slab's runs have no spin, and each state was tested for a magnet from one start in rev-vdW-DF2. Against rev-vdW-DF2's, lengths are +0.8% in RPBE, +0.4% in BEEF-vdW, -0.2% in r²SCAN+rVV10. The guest is counted from solid Zr, and the atom that it replaces from solid Si, which needn't be in equilibrium with this compound.", "search": "One Si atom was replaced in each of 2 of its planes. At each site, PET-MAD relaxed 32 starts up to 1.5 Å off the site, and DFT the lowest one or two that stayed within 2.4 Å of it and left the other atoms on theirs. Any structure in which whole planes of the film had slid was set aside, even if lower, since these values are for the unfaulted film. The guest may be lower between the atoms, on top of the face, or where a neighbour has filled the site, none of which is sought here, and nor is any barrier.", "known_errors": ["Our check against measurements, mostly quoted ones, had only lone atoms in pure metals, with no halogen and only two on a lattice site. It added the interstitials' zero-point energies. For the deepest H's energy against the enthalpy of solution in the bulk, in 14 cases (H), rev-vdW-DF2 was off by a mean 0.11 eV (24% of their mean size), and by 21% in the changes between them, which met our mark. The first figure is 42% in RPBE, 52% in BEEF-vdW and 23% in r²SCAN+rVV10. For the face's state against the deepest, beside the enthalpy of segregation, in 15 cases (C, S, Si and H), rev-vdW-DF2 was off by a mean 0.29 eV (23% of their mean size), and by 56% in the changes between them, which missed our mark. The first figure is 25% in RPBE, 25% in BEEF-vdW and 30% in r²SCAN+rVV10. Those on a lattice site were off by 0.70 eV (50%) and 0.75 eV (79%), against measurements that we had marked beforehand as weak.", "In random samples, the differences between a case's states and tops moved by a mean 0.01 eV (1% of their mean size) and at most 0.10 eV, in 174 cases, with two more k-points each way in rev-vdW-DF2. Lone atoms' formation energies then moved by a mean 0.01 eV (1% of their mean size) and at most 0.14 eV, in 171 cases. The Bader charges' grid wasn't tested.", "Our DFT code, a second code with its own datasets, differed on the energies between states and tops by a mean 0.02 eV (1% of their mean size) and at most 0.14 eV, in 122 cases, and in r²SCAN+rVV10 by a mean 0.02 eV (1% of their mean size) and at most 0.15 eV, in 122 cases. It didn't repeat the formation energies.", "On lattice sites, a larger slab moved those differences in rev-vdW-DF2 by a mean 0.11 eV (13% of their mean size) and at most 0.53 eV, in 18 cases, and the formation energies by a mean 0.09 eV (5% of their mean size) and at most 0.59 eV, in 20 cases.", "Between the atoms, a larger slab moved those differences in rev-vdW-DF2 by a mean 0.08 eV (4% of their mean size) and at most 0.37 eV, in 9 cases, and the formation energies by a mean 0.05 eV (4% of their mean size) and at most 0.20 eV, in 9 cases.", "With three times the starts, on the same potential, 1 of 119 states and 1 of 15 tops were new or over 0.05 eV lower."], "sites": [{"site_under_the_outermost_atoms_Å": 0.0, "the_guest_lies": "in the site", "formation_energy_eV": {"rev-vdW-DF2": 1.34, "RPBE": 1.39, "BEEF-vdW": 1.36, "r²SCAN+rVV10": 1.5, "range": "0.16 eV, 11% of their mean size", "signs": "agree"}, "energy_over_that_at_3.2_Å_eV": {"rev-vdW-DF2": -0.82, "RPBE": -0.83, "BEEF-vdW": -0.87, "r²SCAN+rVV10": -0.91, "range": "0.09 eV, 10% of their mean size", "signs": "agree"}, "in_rev-vdW-DF2": {"move_off_the_site_Å": 0.45, "height_over_the_clean_face's_outermost_atoms_Å": 0.44, "nearest_neighbours_Å": {"Mo": [2.78, 2.78, 2.88, 2.89, 2.94, 2.94]}, "bader_charge_e": 0.83, "largest_move_of_a_film_atom_Å": 0.09, "it_and_its_neighbours_Å": "Zr 0.00 0.00 0.44; Mo 2.03 1.59 -0.60; Mo -0.82 -2.44 -0.60; Mo 0.75 -0.53 -2.29; Mo 2.21 -1.56 -0.57; Mo -0.73 2.02 -1.57; Mo -2.14 0.02 -1.57"}}, {"site_under_the_outermost_atoms_Å": 3.2, "the_guest_lies": "in the site", "formation_energy_eV": {"rev-vdW-DF2": 2.16, "RPBE": 2.22, "BEEF-vdW": 2.23, "r²SCAN+rVV10": 2.41, "range": "0.25 eV, 11% of their mean size", "signs": "agree"}, "in_rev-vdW-DF2": {"move_off_the_site_Å": 0.11, "height_over_the_clean_face's_outermost_atoms_Å": -3.13, "nearest_neighbours_Å": {"Mo": [2.73, 2.78, 2.78, 2.81, 2.82, 2.82, 2.83, 2.83, 2.86, 2.86, 2.87, 2.89]}, "bader_charge_e": 1.04, "largest_move_of_a_film_atom_Å": 0.21, "it_and_its_neighbours_Å": "Zr 0.00 0.00 -3.13; Mo -2.11 1.50 -2.28; Mo 2.17 -0.02 -1.39; Mo 0.74 -2.04 -1.39; Mo 2.15 -1.52 -4.09; Mo 2.15 1.57 -4.08; Mo -0.76 -2.55 -4.08; Mo 0.64 2.64 -2.33; Mo -2.28 -1.48 -2.33; Mo -0.75 2.03 -5.00; Mo -2.17 0.03 -5.00; Mo 0.75 -0.53 -5.85; Mo -0.74 0.52 -0.38"}}], "run_times": ["rev-vdW-DF2 single points on a crystal at several volumes in VASP, 3 runs (2 to 8 atoms): 289 to 710 s each on 16 vCPUs (AMD EPYC, Intel Xeon).", "RPBE single points on a crystal at several volumes in VASP, 3 runs (2 to 8 atoms): 23 to 120 s each on 16 vCPUs (AMD EPYC, Intel Xeon).", "BEEF-vdW single points on a crystal at several volumes in VASP, 3 runs (2 to 8 atoms): 356 to 517 s each on 16 vCPUs (AMD EPYC, Intel Xeon).", "r²SCAN+rVV10 single points on a crystal at several volumes in VASP, 3 runs (2 to 8 atoms): 272 to 455 s each on 16 vCPUs (AMD EPYC).", "a search with the learned potential PET-MAD, 3 runs (52 atoms): 31 to 60 s each on 16 vCPUs (AMD EPYC, Intel Xeon).", "rev-vdW-DF2 relaxation of a slab in VASP, with the learned potential PET-MAD choosing the steps, 4 runs (52 atoms): 652 to 1,158 s each on 16 vCPUs (AMD EPYC, Intel Xeon).", "rev-vdW-DF2 single point on a slab in VASP, with Bader's charges by critic2, 3 runs (52 atoms): 681 to 917 s each on 16 vCPUs (AMD EPYC).", "RPBE, BEEF-vdW and r²SCAN+rVV10 single points on a slab in VASP, 3 runs (52 atoms): 2,684 to 4,155 s each on 16 vCPUs (AMD EPYC).", "rev-vdW-DF2 test for spin in VASP, 3 runs (52 atoms): 1,081 to 1,442 s each on 16 vCPUs (AMD EPYC, Intel Xeon)."]}